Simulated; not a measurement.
{"formula": "LaInPO", "space_group": "R-3m", "property": "Seebeck coefficient against doping and temperature", "of": {"carriers": "electrons"}, "method": {"name": "Boltzmann equation at a constant relaxation time, on r²SCAN's bands with spin–orbit coupling", "program": "The DFT code and BoltzTraP2 26.3.1", "known_error": "In our only tests with gaps over 1 eV in r²SCAN, on three oxides and TiCoSb, whose gaps reach 2.2 eV, it fell short of all 14 measured coefficients, typically by a third. Our checks add no k-points between the lines that a note describes, so a value can occasionally be off by several times what they show, above all where many bands cross near an edge, as in a supercell."}, "notes": ["Each mass is that of one parabolic band with as many electrons and the same conductivity or Seebeck coefficient.", "The values without an axis are for grains of all orientations side by side.", "While one sign of carrier conducts, the coefficient depends on how the relaxation time changes with energy, and not on its length. The second set of values has scattering in proportion to the density of states, which in doped crystals missed measurements by more, nearly always falling short, and sometimes had the wrong sign.", "Doping only moves the Fermi level in the static crystal's bands, which is crude at 10²¹ per cm³. Phonon drag and polarons are left out, and whether the crystal can be so doped or so heated isn't calculated.", "The remaining notes are on the crystal's structure and ground state.", "The gap in r²SCAN is typically 20 to 30% too narrow, by our tests."], "caution": "Some of these results are doubtful; see the notes after them.", "values": {"net_doping_per_cm3": [1e+18, 1e+19, 1e+20, 1e+21], "seebeck_coefficient_microvolt_per_K": {"300 K": [-644, -445, -248, -74], "600 K": [-718, -520, -323, -141], "900 K": [-772, -573, -376, -189]}, "seebeck_coefficient_with_scattering_by_density_of_states_microvolt_per_K": {"300 K": [-635, -437, -238, -42], "600 K": [-683, -484, -285, -85], "900 K": [-719, -520, -322, -126]}, "seebeck_coefficient_by_axis_microvolt_per_K": {"a": {"300 K": [-640, -441, -243, -67], "600 K": [-710, -512, -314, -132], "900 K": [-762, -564, -366, -179]}, "c": {"300 K": [-685, -486, -290, -108], "600 K": [-772, -574, -376, -185], "900 K": [-818, -620, -422, -226]}}, "conductivity_over_relaxation_time_1e18_per_ohm_m_s": {"300 K": [0.017, 0.17, 1.7, 16], "600 K": [0.016, 0.16, 1.6, 14], "900 K": [0.014, 0.14, 1.4, 12]}, "conductivity_over_relaxation_time_by_axis_1e18_per_ohm_m_s": {"a": {"300 K": [0.023, 0.23, 2.3, 20], "600 K": [0.02, 0.2, 2.0, 18], "900 K": [0.017, 0.17, 1.7, 15]}, "c": {"300 K": [0.0047, 0.047, 0.49, 7.2], "600 K": [0.0064, 0.064, 0.65, 7.6], "900 K": [0.007, 0.071, 0.71, 7.5]}}, "undoped_seebeck_coefficient_microvolt_per_K": {"900 K": -120}, "undoped_seebeck_coefficient_with_scattering_by_density_of_states_microvolt_per_K": {"900 K": 190}, "undoped_seebeck_coefficient_by_axis_microvolt_per_K": {"a": {"900 K": -253}, "c": {"900 K": 259}}, "undoped_conductivity_over_relaxation_time_1e18_per_ohm_m_s": {"900 K": 9.1e-05}, "undoped_conductivity_over_relaxation_time_by_axis_1e18_per_ohm_m_s": {"a": {"900 K": 0.0001}, "c": {"900 K": 7.1e-05}}, "undoped_carriers_of_each_sign_per_cm3": {"900 K": 3600000000000000.0}, "fermi_level_above_the_conduction_band_bottom_eV": {"300 K": [-0.14, -0.08, -0.02, 0.1], "600 K": [-0.32, -0.2, -0.08, 0.08], "900 K": [-0.53, -0.35, -0.17, 0.04]}, "conductivity_mass_in_electron_masses": {"300 K": [1.6, 1.6, 1.7, 1.8], "600 K": [1.8, 1.8, 1.8, 2.0], "900 K": [2.1, 2.1, 2.1, 2.3]}, "seebeck_mass_in_electron_masses": {"300 K": [3.2, 3.2, 3.1, 2.5], "600 K": [2.9, 2.9, 2.8, 2.8], "900 K": [2.9, 2.9, 2.9, 2.9]}, "highest_power_factor_over_relaxation_time_1e10_W_per_m_K2_s": {"300 K": 12, "600 K": 29, "900 K": 44}, "doping_at_that_power_factor_per_cm3": {"300 K": 3e+20, "600 K": 9e+20, "900 K": 1e+21}, "seebeck_coefficient_at_that_power_factor_microvolt_per_K": {"300 K": -167, "600 K": -149, "900 K": -189}, "gap_of_these_bands_eV": 1.9}, "structure": {"cell": {"a": 4.064, "c": 36.991}, "sites": [["La", "6c", 0, 0, 0.2077], ["In", "6c", 0, 0, 0.0377], ["P", "6c", 0, 0, 0.4022], ["O", "6c", 0, 0, 0.1428]], "relaxed_in": "r²SCAN", "starting_structure": "a guess, made by putting other elements into another crystal's structure, and relaxing or resizing it with learned potentials"}, "ground_state": {"method": "r²SCAN", "program": "dft", "energy_above_hull_meV_per_atom": 0, "magnetic_order": "none"}, "notes_on_the_results": {"notes": ["The bands have a gap of 1.90 eV, against a gap of 1.90 eV without spin–orbit coupling. r²SCAN puts empty f bands too low and filled ones too high, so these results would be unreliable if the narrow f bands of La lay near a band edge, which this calculation doesn't tell.", "The sums count the calculated bands' states within 1.2 eV of the band edges, with BoltzTraP2's limit on the Fermi function's argument (fd._FD_XMAX) set to 60. For the second set, our script finds the mean squared velocity at each energy in bins of 0.005 meV, on up to eight randomly shifted k-meshes.", "BoltzTraP2 interpolated the bands from 1,289 k-points that symmetry leaves distinct, and misses further points near the edges by about 1 meV. The crystal's lattice planes lie up to 12.3 Å apart, so each k-point near a band edge was put on a line of 16 across the zone, at right angles to those planes. As a check, the sums were repeated with lines of half as many, and with a Fourier series that is smoother from one line to the next, each time with other random shifts. That changes the given tables of Seebeck coefficients and conductivities by 1% or less, with a coefficient's size taken as at least 86 μV/K and at most 500.", "The undoped values hang on the gap, and the coefficient above all on the assumption that electrons and holes have the same relaxation time. At 900 K the two sets disagree even in its sign, so the bands alone don't settle it. At 900 K they hold only for a perfect crystal, since a real one's defects can outnumber so few carriers. At 300 and 600 K so few carriers cross the gap that they aren't given.", "The highest power factor is sought among the dopings of 10¹⁷ to 10²¹ per cm³ that give the coefficient the carriers' own sign, and leave the Fermi level within 0.5 eV of the gap. At 900 K it is still rising at one of those limits."]}, "run_times": {"this_property": ["r²SCAN+SOC single point with band energies, 2 runs (8 atoms, 64 k-points): 10 s (bands at 30 k-points) and 26 s (bands at 162 k-points) on 16 vCPUs (AMD EPYC).", "r²SCAN+SOC single point with band energies (8 atoms, 64 k-points, bands at 3 k-points): 17 s on 4 vCPUs (Intel Xeon).", "r²SCAN+SOC single point with band energies, 5 runs (8 atoms, 64 k-points, bands at 228 k-points): 89 s to 4.5 min each on 4 vCPUs (Intel Xeon), summing to 15 min.", "BoltzTraP2, band interpolation and Boltzmann transport, 3 runs (8 atoms, 10 bands): from 20 s (653 irreducible k-points) to 29 s (1,289 irreducible k-points) on 4 vCPUs (AMD EPYC), summing to 77 s.", "Together these used 75 vCPU-minutes."]}}